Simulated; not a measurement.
{"formula": "Y2Bi2O7", "space_group": "Fd-3m", "property": "plasma frequency and Fermi velocity", "method": {"name": "r²SCAN", "program": "The DFT code and BoltzTraP2 26.3.1", "known_error": "In our tests on 28 metals, its plasma frequencies missed the measured ones by 13% in the median and were mostly too high, most of all in the magnets Fe and FeSn, at 1.7 and 2.6 times the measured."}, "notes": ["BoltzTraP2 interpolated the bands from 35 irreducible k-points. The sums over the Fermi surface are at 300 K, without spin–orbit coupling. The plasma frequency is Drude's, unscreened. All electrons are taken to have one mean free path λ, which isn't calculated. Correlations that make electrons heavier are left out.", "These are the figures of the magnetic order that is given, and can change much with that order.", "The remaining notes are on the crystal's structure and ground state.", "Without a U, r²SCAN can turn an insulating oxide or halide with moments into a metal.", "r²SCAN can give a metal moments that are too large, or that the real one lacks, and can choose the wrong order."], "caution": "The crystal's structure or ground state is in some doubt; see the notes after the results.", "values": {"plasma_frequency_eV": 1.3, "rms_fermi_velocity_1e5_m_per_s": 1.24, "resistivity_times_mean_free_path_1e-16_ohm_m2": 38.8, "spin_polarisation_of_current_percent": 28}, "structure": {"origin_choice": 2, "cell": {"a": 10.821}, "sites": [["Y", "16c", 0, 0, 0], ["Bi", "16d", 0.5, 0.5, 0.5], ["O", "8a", 0.125, 0.125, 0.125], ["O", "48f", 0.3984, 0.125, 0.125]], "relaxed_in": "r²SCAN", "starting_structure": "a calculated one from the Materials Project"}, "ground_state": {"method": "r²SCAN", "program": "dft", "energy_above_hull_meV_per_atom": 146, "magnetic_order": "ferromagnetic", "kind_of_order_is_decided_in_this_method": false}, "notes_on_the_results": {"notes": ["The mean plasma frequency is 1.05 eV for the majority spin and 0.78 eV for the minority spin, which add in squares. In these sums the two spins have 0.48 and 0.12 states per eV and atom, with root-mean-square velocities of 1.11 and 1.66 × 10⁵ m/s. With one relaxation time, the current's spin polarisation is 28%, in favour of the majority spin.", "The remaining notes are on the crystal's structure and ground state.", "Another structure of this formula, one from the Materials Project in space group P2_1, lies 31 meV per atom below the crystal.", "The magnetic order is undecided, since the lowest states are too close to rank with confidence.", "By the formula's charges, its Bi has a partly filled s shell, so in the real crystal those ions may split into two valences, and have no moments. In our tests the lowest forms of BaBiO₃, SrBiO₃ and BiO₂ had two Bi sites and no moments."]}, "run_times": {"this_property": ["r²SCAN single point with band energies, 3 runs (22 atoms, 7×7×7 k-mesh, spin-polarised): from 12 s (bands at 16 k-points) to 51 s (bands at 320 k-points) on 16 vCPUs (AMD EPYC), summing to 83 s.", "BoltzTraP2, band interpolation and Boltzmann transport, 2 runs (22 atoms, 8 bands): 3 s (16 irreducible k-points) and 4 s (35 irreducible k-points) on 4 vCPUs (Intel Xeon).", "Together these used 23 vCPU-minutes."]}}